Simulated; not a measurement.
{"formula": "Ca2MgP2", "space_group": "Cmc2_1", "property": "relaxed structure and formation energy", "method": {"name": "r²SCAN", "program": "dft", "known_error": "On compounds other than oxides and halides in our tests, it missed measured formation enthalpies by 0.06 eV per atom and volumes by 1.6% on average. Its competing phases and elements may have used one too. Put on one zero, their energies agreed within 0.13 meV per atom in nine of ten, but about one magnetic run in fifty ended in another state."}, "notes": ["A learned potential took the relaxation's first steps, and DFT finished it. No distortion of lower symmetry was looked for, except any that an order of spins or orbitals brings, so the crystal may be unstable against one.", "The hull is built from a list of measured and predicted phases of these elements, in the same method. Most of those were relaxed by a learned potential and then loosely by DFT, which in a few left the potential's cell as it was.", "A label such as Ca1 counts that element's sites, in the structure's order.", "The formation energy is relative to fcc Ca, hcp Mg and black P (measured enthalpies usually start from red P or else from white P, which lies higher).", "Our list of phases has no other structure of this formula, so none was compared.", "The gap in r²SCAN is typically 20 to 30% too narrow, by our tests."], "values": {"formation_energy_eV_per_atom": -1.249, "energy_above_hull_meV_per_atom": 0, "cohesive_energy_eV_per_atom": 3.78, "band_gap_eV": 1.76, "gap_is_direct": false, "least_direct_gap_eV": 2.0, "density_g_per_cm3": 2.35, "volume_Å3_per_atom": 23.57, "magnetic_order": "none", "dimensions_of_bonding": 3, "is_polar": true, "nearest_neighbours_Å": {"Mg–P": 2.52, "Ca–P": 2.85}, "neighbours": {"Ca1": "5 P (1 at 2.85, 2 at 2.97 and 2 at 2.99 Å) [CaP₅ square pyramid]", "Ca2": "5 P (2 at 2.92, 1 at 2.93 and 2 at 3.09 Å) [CaP₅ square pyramid]", "Mg": "4 P (2 at 2.52, 1 at 2.63 and 1 at 2.68 Å) [MgP₄ tetrahedron, angles 99 to 112°]", "P1": "2 Mg at 2.52 Å (112° apart) and 4 Ca (1 at 2.85, 2 at 2.92 and 1 at 2.93 Å)", "P2": "2 Mg at 2.63 and 2.68 Å (125° apart) and 6 Ca (2 at 2.97, 2 at 2.99 and 2 at 3.09 Å)"}, "shortest_distances_of_other_pairs_Å": {"Ca–Mg": 3.17, "Ca–Ca": 3.56}, "lowest_mixture_of_other_formulas": [{"formula": "Ca3P2", "space_group": "C2/m", "share_of_atoms": 0.5, "formation_energy_eV_per_atom": -1.334, "structure_is_from": "OQMD"}, {"formula": "CaMg2P2", "space_group": "P-3m1", "share_of_atoms": 0.5, "formation_energy_eV_per_atom": -1.145, "structure_is_by_analogy": true}], "energy_above_that_mixture_meV_per_atom": -9}, "structure": {"cell": {"a": 4.175, "b": 15.83, "c": 7.132}, "sites": [["Ca", "4a", 0, 0.0371, 0], ["Ca", "4a", 0, 0.2021, 0.3394], ["Mg", "4a", 0, 0.4029, 0.1541], ["P", "4a", 0, 0.1757, 0.7454], ["P", "4a", 0, 0.44, 0.7952]], "relaxed_in": "r²SCAN", "before_relaxation": {"source": "a calculated one, made by putting other elements into a structure from the Materials Project or the Crystallography Open Database and relaxing it with the learned potential PET-OMat", "space_group": "Cmc2_1", "cell": {"a": 4.196, "b": 15.837, "c": 7.126}, "sites": [["Ca", "4a", 0, 0.0365, 0], ["Ca", "4a", 0, 0.202, 0.3407], ["Mg", "4a", 0, 0.4024, 0.1552], ["P", "4a", 0, 0.1765, 0.7481], ["P", "4a", 0, 0.4394, 0.7945]]}}, "notes_on_the_results": {"notes": ["Through its 5 P, Ca1 shares edges with 6 Ca and 4 Mg, and corners with 11 Ca (Ca–P–Ca 111 to 143°) and 2 Mg. Through its 5 P, Ca2 shares edges with 4 Ca and 3 Mg, and corners with 11 Ca (Ca–P–Ca 98 to 143°) and 4 Mg. Through its 4 P, Mg shares edges with 7 Ca, and corners with 6 Ca and 4 Mg (Mg–P–Mg 112 to 125°).", "The relaxed crystal is itself among the listed phases, one from OQMD.", "No moments survive from a start with parallel spins.", "The band gap is indirect, from a point near k = (0.06, 0, 0) to the zone-boundary point k = (0, 1, 0). The least direct gap lies at a point near k = (0.02, 1, 0). Here k is in the reciprocal axes of the conventional cell."]}, "run_times": {"relaxation_and_ground_state": ["The learned potential PET-MAD, first guess at the structure, which DFT may not use (10 atoms): 9 s on 4 vCPUs (Intel Xeon).", "r²SCAN single point, 2 runs (10 atoms): 14 s (162 k-points) and 21 s (48 k-points, spin-polarised) on 4 vCPUs.", "r²SCAN relaxation (10 atoms, 48 k-points, 5 steps): 10 s on 4 vCPUs (AMD EPYC).", "r²SCAN single point with band energies, 5 runs (10 atoms, 48 k-points): from 9 s (bands at 8 k-points) to 21 s (bands at 67 k-points) on 4 vCPUs (AMD EPYC), summing to 67 s.", "Together these used 8.1 vCPU-minutes."]}}